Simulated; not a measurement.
{"property": "core-level binding energies and their shifts (XPS)", "surface": "bare zinc-blende ZnS(110)", "species": "SiMe3Cl (chlorotrimethylsilane), adsorbed whole. Its Cl is bonded to 1 Zn of the surface.", "structure_from": "r²SCAN+rVV10 in our DFT code relaxed it, after a search with a learned potential. It's the lowest structure found in which the adsorbate stays whole, and its reactions, which may lead lower, weren't searched for. In that functional it lies at -0.69 eV from the clean slab and the free adsorbate.", "series": ["Core levels after adsorption of SiMe3Cl on the bare (110) faces of zinc-blende semiconductors, changing the compound"], "slab": "The slab was cut from the bulk crystal, with 5 atomic layers and a bare, relaxed back. The lowest 2 are held. Here its cell has 30 Zn, 30 S, Si, 3 C, 9 H and Cl in all, on 1.22 nm², which makes 0.82 of the added species per nm².", "definition": "A binding energy is the energy that takes one electron out of that atom's core shell, with the other electrons relaxed and the nuclei held, as in the main line of an X-ray photoelectron spectrum (XPS). It counts from the clean face's vacuum level, with the substrate's own lines held where they are on the clean face, as spectra are aligned in practice. A measured spectrum counts from the sample's Fermi level, and so lies several eV lower, so it's the distances between the lines here, the substrate's included, that compare with one. A shift is this line less the other, so that a positive one is a higher binding energy. Its initial-state part is the change in the depth of the shell's Kohn–Sham level without a hole, and its final-state part is the rest, which is negative where the hole is better screened. Satellites, multiplets and vibrations are left out.", "method": "Plane-wave PAW DFT in VASP 6.6.1, in r²SCAN, HSE06 and PBEsol, all on that one structure, with a cutoff of 450 eV, real-space projectors, Gaussian smearing of 0.05 eV, a shifted 2×2 mesh, and the Coulomb kernel cut off across the vacuum. The PAW files are Zn, S_GW, Si_GW, C, H and Cl_GW. Each energy is the difference of two self-consistent total energies, with and without the hole (ΔSCF). The hole is spherical and has no spin, and the rest of the core is frozen. The runs have no spin. The electron leaves the slab. Our own classical correction turns the thin slab, with a hole in every cell, into a thick solid with one hole. It treats the hole as a charge in a layered dielectric (after Komsa and Pasquarello, Phys. Rev. Lett. 110, 095505, 2013), whose permittivity is the slab's own answer to a field in r²SCAN. With a hole the bands' fillings are held, with few or no empty bands, so VASP's warnings of too few bands and of their order are expected. The energy is minimised until a step gains under 3 meV, or for at most 16 steps (twice, if those still gain over 30), in PBEsol from the ground state's orbitals, and then in each other functional from the last one's. That aims at the state which grows out of the ground state, though where the hole pulls an empty level down, electrons can drift into it. HSE06 took one point of that mesh, plus r²SCAN's change from there to the whole mesh. Charges are Bader's, from critic2, and count the hole's own. They're only a rough guide to a shift, since a hole makes its atom's basin swell, and the border between two atoms of one element moves easily. So a species' gain of Bader electrons overstates what the hole draws from the slab, most of all where its atom is bonded to the surface. A bond here is a distance within about 0.4 Å of the sum of two covalent radii.", "scale": "The calculation gives only differences, so each functional is made to match one measured line of each element, which no shift depends on: Si 2p3/2 at 107.1 eV in SiH4 gas (our estimate from the 107.3 eV that Ozaki et al., 2016 give for Si 2p, which we take for the doublet's centre); Cl 2p3/2 at 207.39 eV in HCl gas (as given by Beach, 1985); C 1s at 290.84 eV in CH4 gas (as given by Wang and Chong, 2025); Zn 2p3/2 at 1021.8 eV from the Fermi level in zinc (as given by the X-Ray Data Booklet), with HSE06 made to match r²SCAN on ZnMe2 gas instead; S 2p3/2 at 170.2 eV in H2S gas (as given by Jolly, 1980). ", "known_errors": "Our lab check was on bare and ended faces of Si, Ge, diamond and SiC, small organic molecules on Si and Ge, and bare III–V faces. r²SCAN missed 31 measured shifts between two lines of one element in one sample by 0.12 eV on average, or 25% of their mean size (HSE06 by 0.12 eV and PBEsol by 0.14 eV), and by 0.6 at most, and had the right sign in 24 of the 25 of 0.2 eV or more. It missed 6 distances between lines of unlike elements by 0.17 eV on average, or 0.06% (HSE06 by 0.16 eV and PBEsol by 0.24 eV), and by 0.3 at most. In a change of those from one species or surface to another it missed by 0.23 eV, or 25% of the changes' mean size. That met our own marks. It had no case like this one, with such a species on this sort of substrate, so these values' errors may be larger. The scale of Zn is set in a metallic crystal, and carries over to other materials less well. On such scales r²SCAN's binding energies of gases were off from measurements by -0.1 to +0.1 eV for Sn, -1.2 to -0.3 eV for Ti, -1.1 to -0.3 eV for Cr, +0.3 to +0.4 eV for Fe and +0.2 to +0.9 eV for Co (at most 0.3%), and no other element was tested. A distance between such a line and another element's has that error too, and shifts between like compounds should be surer. On the molecules by which we chose the PAW files, r²SCAN's shifts differed on average from those of all-electron PySCF, whose whole core relaxes, by 0.18 eV for Si (7%; 6 molecules; 0.11 eV in the final-state part alone), 0.09 eV for Cl (3%; 7 molecules; 0.03 eV in the final-state part alone), 0.05 eV for C (1%; 10 molecules; 0.03 eV in the final-state part alone), 0.14 eV for Zn (6%; 3 molecules; 0.29 eV in the final-state part alone) and 0.29 eV for S (6%; 6 molecules; 0.05 eV in the final-state part alone). In tests on a few insulators and semiconductors, a line moved by 0.03 eV on average and 0.16 at most with the holes twice as far apart, at the same coverage (21 holes, in PBEsol); by 0.03 eV on average and 0.10 at most with a thicker slab (9 holes, in PBEsol); by 0.01 eV on average and 0.08 at most with a finer k-mesh (15 holes, in PBEsol); by 0.03 eV on average and 0.13 at most with a cutoff of 600 eV and exact projectors (9 holes, in r²SCAN). Between our thin slabs of one compound, the distance of the substrate's own lines from each other varies by up to about 0.4 eV (0.7 in SrTiO₃). No shift of a surface species from a free molecule was checked against measurements, and such a one also has the error of the face's vacuum level. The lines are for this coverage, and include the field of the species in the other cells. In three PBEsol tests outside metals, a quarter of the coverage moved a line by 0.14 to 0.37 eV, or 14 to 27% of the species' change to the vacuum level. A line also depends on its structure: bonds 0.02 Å shorter moved one molecule's Hf 4f by 0.22 eV.", "substrate": {"about": "Its own lines are of a hole on one atom near the clean slab's middle, which is only 4 Å under its outermost atoms, moved by their initial-state shifts to the mean of that element's atoms there.", "binding_energy_eV": {"Zn 2p3/2": {"r²SCAN": 1027.33, "HSE06": 1027.37, "PBEsol": 1027.2}, "S 2p3/2": {"r²SCAN": 167.08, "HSE06": 167.06, "PBEsol": 167.17}}, "electronic_permittivity_in_the_slab's_middle_in_r²SCAN": 5.5, "change_of_the_vacuum_level_from_the_clean_face's_in_r²SCAN_eV": -0.92}, "lines": [{"line": "Si 2p3/2", "atom": "Si1", "which_is": "Si in SiMe3Cl, bonded to 3 C and Cl", "atoms_like_it_with_itself": 1, "bond_lengths_ang": {"C": [1.85, 1.85, 1.86], "Cl": [2.13]}, "height_over_the_clean_face's_outermost_heavy_atom_ang": 3.0, "binding_energy_eV": {"r²SCAN": 106.91, "HSE06": 106.95, "PBEsol": 106.82}, "shifts": [{"from": "free SiMe3Cl's Si bonded to 3 C and Cl", "eV": {"r²SCAN": 0.0, "HSE06": 0.0, "PBEsol": -0.07}, "initial-state_part_in_r²SCAN_eV": 1.16, "final-state_part_in_r²SCAN_eV": -1.16}], "in_r²SCAN": {"bader_charge_without_and_with_the_hole_e": [2.79, 1.86], "species'_gain_of_bader_electrons_with_the_hole": 0.11, "correction_for_the_hole's_images_already_included_eV": 2.97}}, {"line": "Cl 2p3/2", "atom": "Cl2", "which_is": "Cl in SiMe3Cl, bonded to Si, and to Zn of the surface", "atoms_like_it_with_itself": 1, "bond_lengths_ang": {"Si": [2.13], "surface Zn": [2.55]}, "height_over_the_clean_face's_outermost_heavy_atom_ang": 1.7, "binding_energy_eV": {"r²SCAN": 205.26, "HSE06": 205.23, "PBEsol": 205.19}, "shifts": [{"from": "free SiMe3Cl's Cl bonded to Si", "eV": {"r²SCAN": -0.06, "HSE06": -0.07, "PBEsol": -0.13}, "initial-state_part_in_r²SCAN_eV": 1.52, "final-state_part_in_r²SCAN_eV": -1.58}], "in_r²SCAN": {"bader_charge_without_and_with_the_hole_e": [-0.75, -0.03], "species'_gain_of_bader_electrons_with_the_hole": 0.14, "correction_for_the_hole's_images_already_included_eV": 2.79}}, {"line": "C 1s", "atom": "C3", "which_is": "C in SiMe3Cl, bonded to 3 H and Si", "atoms_like_it_with_itself": 3, "bond_lengths_ang": {"H": [1.09, 1.09, 1.09], "Si": [1.85]}, "height_over_the_clean_face's_outermost_heavy_atom_ang": 4.1, "binding_energy_eV": {"r²SCAN": 290.11, "HSE06": 290.13, "PBEsol": 290.1}, "shifts": [{"from": "free SiMe3Cl's C bonded to 3 H and Si", "eV": {"r²SCAN": -0.04, "HSE06": -0.04, "PBEsol": -0.09}, "initial-state_part_in_r²SCAN_eV": 0.95, "final-state_part_in_r²SCAN_eV": -0.99}], "in_r²SCAN": {"bader_charge_without_and_with_the_hole_e": [-0.71, -1.4], "species'_gain_of_bader_electrons_with_the_hole": 0.09, "range_of_the_like_atoms'_initial-state_shifts_from_this_one_eV": [-0.04, 0.06], "correction_for_the_hole's_images_already_included_eV": 3.14}}, {"line": "Zn 2p3/2", "atom": "Zn4", "which_is": "surface Zn bonded to 3 S, and to Cl of the species", "atoms_like_it_with_itself": 1, "bond_lengths_ang": {"S": [2.27, 2.28, 2.31], "species Cl": [2.55]}, "height_over_the_clean_face's_outermost_heavy_atom_ang": -0.3, "binding_energy_eV": {"r²SCAN": 1027.39, "HSE06": 1027.43, "PBEsol": 1027.26}, "shifts": [{"from": "the substrate's own line", "eV": {"r²SCAN": 0.06, "HSE06": 0.06, "PBEsol": 0.06}, "initial-state_part_in_r²SCAN_eV": -0.19, "final-state_part_in_r²SCAN_eV": 0.25}], "in_r²SCAN": {"bader_charge_without_and_with_the_hole_e": [0.95, 1.44], "correction_for_the_hole's_images_already_included_eV": 2.45}}], "agreement_of_the_functionals": {"shifts_whose_sign_they_agree_on": 0, "shifts_whose_sign_they_disagree_on": 0, "other_shifts_within_0.1_eV_of_zero_in_one_or_more": 4, "their_mean_span": "0.05 eV, where the shifts are nearly zero"}, "clean_face's_top_atoms'_binding_energies_in_r²SCAN_eV": ["Zn bonded to 3 S, 0.5 Å deep: 1027.67", "Zn bonded to 4 S, 2.0 Å deep: 1027.29"], "structure": {"about": "In Å, with z along the outward normal. The atoms with lines are numbered, and the rest of the species and the slab's nearest atoms follow.", "cell_ang": [[11.391, 0.0, 0.0], [0.0, 10.739, 0.0], [0.0, 0.0, 23.0]], "atoms": ["Si1 0.00 0.00 0.00", "Cl2 -1.66 0.16 -1.33", "C3 -0.20 1.49 1.09", "Zn4 -1.65 -1.38 -3.36", "H 0.58 1.51 1.85", "H -0.11 2.40 0.49", "H -1.17 1.50 1.59", "C 1.60 0.05 -0.95", "H 2.35 0.62 -0.39", "H 1.99 -0.96 -1.10", "H 1.48 0.57 -1.91", "C -0.23 -1.61 0.89", "H -0.21 -2.44 0.17", "H 0.58 -1.76 1.60", "H -1.17 -1.64 1.43", "S 0.24 -2.60 -3.05", "S -3.56 -2.57 -3.02", "S -1.67 0.21 -5.04", "Zn 2.12 -1.50 -3.57", "S 0.23 2.86 -3.04", "S 2.11 0.23 -5.05", "S 4.03 -2.56 -3.03", "Zn 0.21 -3.79 -5.01", "Zn -3.56 -3.77 -4.98", "Zn 0.20 1.58 -4.98", "S 4.01 2.82 -3.03", "Zn -1.68 -1.12 -6.94"]}, "run_times": ["the ground state of a slab in VASP, in PBEsol and then r²SCAN, with its answer to a field (74 atoms): 831 s on 16 vCPUs (AMD EPYC).", "the ground state of a slab in VASP, in PBEsol and then r²SCAN and then HSE06 (74 atoms): 1,570 s on 16 vCPUs (AMD EPYC).", "a core hole of a slab in VASP, in PBEsol and then r²SCAN, 4 runs (74 atoms): 247 to 385 s each on 16 vCPUs (AMD EPYC, Intel Xeon).", "a core hole of a slab in VASP, in PBEsol and then r²SCAN and then HSE06, 4 runs (74 atoms): 663 to 824 s each on 16 vCPUs (Intel Xeon)."]}